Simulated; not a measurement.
{"formula": "Sr2MnHfO6", "space_group": "C2/m", "property": "effective masses", "method": {"name": "r²SCAN+U without spin–orbit coupling or phonons, as the bare bands' conductivity masses, averaged over each edge's carriers at 300 K", "program": "The DFT code and BoltzTraP2 26.3.1", "known_error": "We have no test on magnets, whose masses depend strongly on the functional and the U."}, "notes": ["A carrier's mass is the harmonic mean over directions.", "The distance to the next band is the least at one k-point, among the states within 0.1 eV of the edge.", "The masses are averaged over magnetic domains.", "The moments are held in their order, which a real crystal may have lost at 300 K. Another order, even of nearly the same energy, can halve or double a heavy mass.", "These masses can depend strongly on the U, and with the same U two codes differed by a quarter in one of our tests. Real carriers in such a crystal may hop as small polarons, which are left out.", "The remaining notes are on the crystal's structure and ground state.", "In our tests on oxides, the gap in r²SCAN with a U missed measured ones by 0.5 eV on average, and was about as often too wide as too narrow.", "r²SCAN+U can choose the wrong magnetic order, or give one to a crystal that really has none."], "caution": "The crystal's structure or ground state is in some doubt; see the notes after the results.", "values": {"electron_mass_mₑ": 0.69, "electron_masses_by_direction_mₑ": {"normal to the bc plane": 0.57, "along c": 0.77, "along b": 0.78}, "electron_density_of_states_mass_mₑ": 2.3, "effective_density_of_conduction_states_at_300_K_per_cm3": 8.7e+19, "distance_to_the_next_conduction_band_of_its_spin_eV": 0.01, "hole_mass_mₑ": 2.1, "hole_masses_by_direction_mₑ": {"along b": 1.7, "along c": 1.8, "normal to the bc plane": 4.2}, "hole_density_of_states_mass_mₑ": 5.3, "effective_density_of_valence_states_at_300_K_per_cm3": 3e+20, "distance_to_the_next_valence_band_of_its_spin_eV": 0.0}, "structure": {"cell": {"a": 9.652, "b": 5.572, "c": 5.593, "beta": 125.35}, "sites": [["Sr", "4i", 0.2505, 0, 0.7516], ["Mn", "2a", 0, 0, 0], ["Hf", "2d", 0, 0.5, 0.5], ["O", "4i", 0.2402, 0, 0.2764], ["O", "8j", 0.0186, 0.2406, 0.7786]], "relaxed_in": "r²SCAN+U (U = 1.7 eV on Mn)", "starting_structure": "a calculated one from the Alexandria database"}, "ground_state": {"method": "r²SCAN+U", "program": "dft", "energy_above_hull_meV_per_atom": 0, "magnetic_order": "antiferromagnetic"}, "notes_on_the_results": {"notes": ["The magnetic cell is twice as large as the crystal's primitive cell. That folds the bands, so the next band can be the same one, brought from another wavevector.", "The remaining notes are on the crystal's structure and ground state.", "In rougher runs, whose k-points may differ, another magnetic order lies only 0.4 meV per Mn above the one that is given, and has a gap in r²SCAN+U that is about 0.4 eV wider."]}, "run_times": {"this_property": ["r²SCAN+U single point with band energies, 5 runs (20 atoms, 192 k-points, spin-polarised): from 36 s (bands at 110 k-points) to 91 s (bands at 320 k-points) on 16 vCPUs (AMD EPYC), summing to 5.8 min.", "BoltzTraP2, band interpolation and Boltzmann transport (20 atoms, 18 bands, 650 irreducible k-points): 18 s on 4 vCPUs (AMD EPYC).", "Together these used 94 vCPU-minutes."]}}